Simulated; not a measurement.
{"formula": "Sr2CuO2F2", "space_group": "I4/mmm", "property": "electric field gradients and quadrupole couplings", "method": {"name": "r²SCAN+U (U = 3 eV on Cu)", "program": "dft", "known_error": "In our tests on 74 crystals, none a known magnet or with a U, 83 quadrupole couplings lay typically 10% from the measured ones, but small ones can be far off, and in four salts with nearly degenerate d orbitals Fe's Mössbauer splittings were mostly 1.6 to 3 times too large."}, "notes": ["The gradients are for atoms at rest. Vzz is the tensor's principal value of largest size. A coupling is the size of eQVzz/h, for the isotope's tabulated quadrupole moment Q (Stone, IAEA, INDC(NDS)-0833, 2021).", "The gradients are those of the magnetic state, whose order, uneven filling of the orbitals or slight distortion can give a site a gradient or an asymmetry that the structure's symmetry forbids. Where it makes a site's atoms differ, the largest is given. An NQR line leaves out the hyperfine field of that order, which would split it.", "The remaining notes are on the crystal's structure and ground state.", "In our tests on ten oxides and oxychlorides of divalent Cu, the gap in r²SCAN with a U missed measured ones by 0.4 eV on average, and was from 1.0 too narrow to 0.4 too wide.", "r²SCAN+U can choose the wrong magnetic order, or give one to a crystal that really has none."], "caution": "The crystal's structure or ground state is in some doubt; see the notes after the results.", "structure": {"cell": {"a": 3.846, "c": 13.406}, "sites": [["Sr", "4e", 0, 0, 0.3735], ["Cu", "2a", 0, 0, 0], ["O", "4c", 0, 0.5, 0], ["F", "4e", 0, 0, 0.1892]], "relaxed_in": "r²SCAN+U (U = 3 eV on Cu)", "starting_structure": "a calculated one from the Open Quantum Materials Database"}, "values": {"sites": {"Sr": {"Vzz_1e21_V_per_m2": -7.7, "asymmetry": 0.0, "isotope": "87Sr", "quadrupole_coupling_size_MHz": 56.8, "highest_NQR_line_MHz": 9.46}, "Cu": {"Vzz_1e21_V_per_m2": -7.03, "asymmetry": 0.0, "Vzz_axis": "along c", "isotope": "63Cu", "quadrupole_coupling_size_MHz": 37.4, "highest_NQR_line_MHz": 18.7}, "O": {"Vzz_1e21_V_per_m2": 9.68, "asymmetry": 0.5, "isotope": "17O", "quadrupole_coupling_size_MHz": 5.99, "highest_NQR_line_MHz": 1.72}, "F": {"Vzz_1e21_V_per_m2": -1.21, "asymmetry": 0.0}}}, "ground_state": {"method": "r²SCAN+U", "program": "dft", "energy_above_hull_meV_per_atom": 47, "magnetic_order": "antiferromagnetic"}, "notes_on_the_results": {"notes": ["By Löwdin's projections, Cu's d orbitals hold 9.33 electrons, and dxy + dx²−y² − (dxz + dyz)/2 − dz² is −0.56, with z along the axis of Vzz. These counts move charge from anions to cations, so they compare only between sites with like neighbours, and to about 0.03 electron. A positive imbalance makes Vzz more positive, but uneven p orbitals, which aren't counted, often outweigh it.", "The remaining notes are on the crystal's structure and ground state.", "Another structure of this formula, one from the Materials Project in space group I4/mmm too but with its atoms arranged differently, lies 27 meV per atom below the crystal.", "The electrons with a U may settle in several states, and this is the lowest that a search found in this cell."]}, "run_times": {"this_property": ["r²SCAN+U single point with electric field gradients (14 atoms, 200 k-points, spin-polarised): 11 s on 16 vCPUs (AMD EPYC).", "r²SCAN+U single point (14 atoms, 200 k-points, spin-polarised): 14 s on 16 vCPUs (AMD EPYC).", "Together these used 6.7 vCPU-minutes."]}}